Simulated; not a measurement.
{"formula": "Ni15Zn4Sn", "space_group": "P4/mmm", "property": "magnetic ground state among collinear orders", "method": {"name": "r²SCAN", "program": "dft", "known_error": "On metals of V to Ni other than oxides and halides in our tests, it told rightly whether a magnet has a net moment or is an antiferromagnet in 82 of 96, made strong magnets' net moments 14% too large on average, and gave moments to 13 of 22 that have no magnetic order. Its competing phases and elements may have used any of our builds. Put on one zero, their energies agreed within 0.13 meV per atom in nine of ten, but about one magnetic run in fifty ended in another state."}, "notes": ["The moments are spins alone, and a site's is that within a sphere whose radius is about 0.4 of its atom's shortest bond.", "A label such as Ni1 counts that element's sites, in the structure's order.", "The values with spin–orbit coupling rest on a further run, with no atom moved and the spins started along c. All the others leave it out.", "Moments that are too large can reverse the polarisation's sign, as they do in iron.", "In our tests r²SCAN made most magnetic metals' net moments too large, a few by over half. A weak moment can be several times too large, and even a large one may not be real."], "caution": "Some of these results are doubtful; see the notes after them.", "values": {"magnetic_order": "ferromagnetic", "kind_of_order_is_decided_in_this_method": false, "net_moment_μB_per_formula_unit": 6.28, "magnetisation_T": 0.32, "site_moments_μB": {"Ni1": 0.17, "Ni2": 0.53, "Ni3": 0.58, "Ni4": 0.55, "Ni5": 0.38, "Ni6": 0.53}, "spin_polarisation_at_fermi_level_percent": -60, "with_spin_orbit": {"sizes_of_spin_moments_μB": {"Ni": {"from": 0.16, "to": 0.57}}, "net_spin_moment_μB_per_formula_unit": 6.38}, "without_it_on_the_same_k_points": {"sizes_of_spin_moments_μB": {"Ni": {"from": 0.16, "to": 0.58}}, "net_spin_moment_μB_per_formula_unit": 6.42}, "list_of_orders": [{"order": "parallel spins", "energy_meV_per_magnetic_atom": 0}, {"order": "spins opposed in none of the Ni4–Ni6 pairs at 2.49 Å, none of the Ni4–Ni4 pairs at 3.46 Å, none of the Ni3–Ni4 pairs at 3.47 Å and all of the Ni5–Ni5 pairs at 3.81 Å (0.5 μB on only 93% of the Ni)", "energy_meV_per_magnetic_atom": 1.3}, {"order": "spins opposed in none of the Ni4–Ni6 pairs at 2.49 Å, none of the Ni4–Ni4 pairs at 3.46 Å, half of the Ni3–Ni4 pairs at 3.47 Å and all of the Ni5–Ni5 pairs at 3.81 Å (0.4 to 0.6 μB on only 4/5 of the Ni)", "energy_meV_per_magnetic_atom": 10.9}]}, "structure": {"cell": {"a": 3.585, "c": 17.642}, "sites": [["Ni", "1a", 0, 0, 0], ["Ni", "2e", 0, 0.5, 0.5], ["Ni", "2g", 0, 0, 0.2055], ["Ni", "2g", 0, 0, 0.402], ["Ni", "4i", 0, 0.5, 0.1081], ["Ni", "4i", 0, 0.5, 0.304], ["Zn", "2h", 0.5, 0.5, 0.2064], ["Zn", "2h", 0.5, 0.5, 0.402], ["Sn", "1c", 0.5, 0.5, 0]], "relaxed_in": "r²SCAN", "starting_structure": "a calculated one from the Alexandria database"}, "ground_state": {"method": "r²SCAN", "program": "dft", "energy_above_hull_meV_per_atom": 26}, "notes_on_the_results": {"notes": ["By their coarse meshes of k-points, the list's energies can be several meV off.", "The polarisation is averaged over about 0.1 eV, and is negative since it favours the minority spin.", "The magnetic order is undecided, since the lowest states are too close to rank with confidence. One of them has opposed spins and no net moment, and the values are for another.", "This is the lowest state found from 40 collinear starts. The list's distances and energies, per magnetic atom, are from rougher runs with fewer k-points, on the structure relaxed from parallel spins. With the full k-points, and relaxed only where that promised a gain, the best other state lies 1.4 meV per magnetic atom higher. The list leaves out further states, from +16.8 up. The atoms that count as magnetic here are 93% of the Ni."]}}